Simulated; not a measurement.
{"series": "Dopants on 1.56% of the O sites of SnO₂ (8.6×10²⁰ cm⁻³)", "what_changes": "the dopant", "about": "These values are gathered from the members' own records, and the series may have further members that aren't given here. A pair of members is compared in the methods that have both. The methods disagree on it if two put it in opposite orders, each by more than any stated margin, and it's otherwise too close to tell if one is within that margin. Signs are counted likewise. A percentage is null where the mean size is within the margin. Agreement between methods doesn't show that they're right.", "quantities": [{"quantity": "free electrons for each dopant, with holes negative", "methods_and_checks": ["Plane-wave PAW calculations in VASP 6.6.1 (our patched build) of ordered supercells with the undoped lattice, on r²SCAN's structures (with rVV10 in a layered host), with no spin–orbit coupling. Our own script unfolds their bands onto the host's."], "members": [{"member": "H", "note": "In HSE06, r²SCAN, TASK and LAK its effect on the Fermi level is uncertain.", "HSE06": 1.0, "r²SCAN": 1.0, "TASK": 1.0, "LAK": 1.0}, {"member": "F", "HSE06": 1.0, "r²SCAN": 1.0, "TASK": 1.0, "LAK": 1.0}, {"member": "Cl", "note": "Another site or form lies close, and the other methods might prefer it.", "HSE06": 1.0, "r²SCAN": 1.0, "TASK": 1.0, "LAK": 1.0}], "agreement": {"margin": 0.15, "all methods": {"on_each_member's_sign": {"agree": 3, "disagree": 0}, "on_each_pair's_order": {"agree": 0, "disagree": 0, "too_close_to_tell": 3}}, "r²SCAN against HSE06": {"on_each_member's_sign": {"agree": 3, "disagree": 0}, "on_each_pair's_order": {"agree": 0, "disagree": 0, "too_close_to_tell": 3}, "mean_difference": 0.0, "mean_absolute_difference_as_percent_of_the_mean_size": 0.0, "mean_absolute_difference_in_changes_between_members_as_percent_of_their_mean_size": null}, "TASK against HSE06": {"on_each_member's_sign": {"agree": 3, "disagree": 0}, "on_each_pair's_order": {"agree": 0, "disagree": 0, "too_close_to_tell": 3}, "mean_difference": 0.0, "mean_absolute_difference_as_percent_of_the_mean_size": 0.0, "mean_absolute_difference_in_changes_between_members_as_percent_of_their_mean_size": null}, "LAK against HSE06": {"on_each_member's_sign": {"agree": 3, "disagree": 0}, "on_each_pair's_order": {"agree": 0, "disagree": 0, "too_close_to_tell": 3}, "mean_difference": 0.0, "mean_absolute_difference_as_percent_of_the_mean_size": 0.0, "mean_absolute_difference_in_changes_between_members_as_percent_of_their_mean_size": null}}}, {"quantity": "the change in the gap between the host's band edges, at the undoped lattice, in eV", "methods_and_checks": ["Plane-wave PAW calculations in VASP 6.6.1 (our patched build) of ordered supercells with the undoped lattice, on r²SCAN's structures (with rVV10 in a layered host), with no spin–orbit coupling. Our own script unfolds their bands onto the host's. None of these functionals has the carriers' dynamical screening, which narrows a real doped crystal's gap, and only the hybrid has part of their exchange. The gap's narrowing by carriers missed our check: for Si in β-Ga₂O₃ and Zn in GaAs, HSE06 gave only about 12% of that inferred from measurements, and the meta-GGAs about 5%. For 11 isovalent dopants in tetrahedral hosts and In₂O₃, HSE06's change of gap, with the lattice free, always had the measured sign, and a median error of 0.02 eV, or 18% (15 to 34% in the meta-GGAs). It missed our check on the differences between one host's dopants. The array's shape matters. For 147 dopants in two shapes of cell, scaled to one concentration, r²SCAN's change of gap differed by a median of 0.012 eV (28% of it), and for one in ten by over 0.04 eV, or more than its own size. The edges are the host's own, at Γ and at Γ, and each is the mean of any states that the dopant splits, at one k-point of the cell. Its own states, a split-off one or another valley may lie further into the gap."], "members": [{"member": "H", "note": "In HSE06, r²SCAN, TASK and LAK its effect on the Fermi level is uncertain.", "HSE06": 0.113, "r²SCAN": 0.195, "TASK": 0.158, "LAK": 0.178}, {"member": "F", "HSE06": -0.132, "r²SCAN": -0.051, "TASK": -0.059, "LAK": -0.056}, {"member": "Cl", "note": "Another site or form lies close, and the other methods might prefer it.", "HSE06": -0.084, "r²SCAN": 0.0, "TASK": -0.021, "LAK": 0.005}], "agreement": {"margin": 0.01, "all methods": {"on_each_member's_sign": {"agree": 2, "disagree": 0, "too_close_to_tell": 1}, "on_each_pair's_order": {"agree": 3, "disagree": 0}}, "r²SCAN against HSE06": {"on_each_member's_sign": {"agree": 2, "disagree": 0, "too_close_to_tell": 1}, "on_each_pair's_order": {"agree": 3, "disagree": 0}, "mean_difference": 0.0823, "mean_absolute_difference_as_percent_of_the_mean_size": 75.1, "mean_absolute_difference_in_changes_between_members_as_percent_of_their_mean_size": 1.2}, "TASK against HSE06": {"on_each_member's_sign": {"agree": 3, "disagree": 0}, "on_each_pair's_order": {"agree": 3, "disagree": 0}, "mean_difference": 0.0603, "mean_absolute_difference_as_percent_of_the_mean_size": 55.0, "mean_absolute_difference_in_changes_between_members_as_percent_of_their_mean_size": 11.4}, "LAK against HSE06": {"on_each_member's_sign": {"agree": 2, "disagree": 0, "too_close_to_tell": 1}, "on_each_pair's_order": {"agree": 3, "disagree": 0}, "mean_difference": 0.0767, "mean_absolute_difference_as_percent_of_the_mean_size": 69.9, "mean_absolute_difference_in_changes_between_members_as_percent_of_their_mean_size": 9.8}}}, {"quantity": "the change in the gap once the lattice is free, in eV", "methods_and_checks": ["Plane-wave PAW calculations in VASP 6.6.1 (our patched build) of ordered supercells with the undoped lattice, on r²SCAN's structures (with rVV10 in a layered host), with no spin–orbit coupling. Our own script unfolds their bands onto the host's. None of these functionals has the carriers' dynamical screening, which narrows a real doped crystal's gap, and only the hybrid has part of their exchange. The gap's narrowing by carriers missed our check: for Si in β-Ga₂O₃ and Zn in GaAs, HSE06 gave only about 12% of that inferred from measurements, and the meta-GGAs about 5%. For 11 isovalent dopants in tetrahedral hosts and In₂O₃, HSE06's change of gap, with the lattice free, always had the measured sign, and a median error of 0.02 eV, or 18% (15 to 34% in the meta-GGAs). It missed our check on the differences between one host's dopants. The array's shape matters. For 147 dopants in two shapes of cell, scaled to one concentration, r²SCAN's change of gap differed by a median of 0.012 eV (28% of it), and for one in ten by over 0.04 eV, or more than its own size. The edges are the host's own, at Γ and at Γ, and each is the mean of any states that the dopant splits, at one k-point of the cell. Its own states, a split-off one or another valley may lie further into the gap. To that is added the undoped host's change of gap, in r²SCAN, under the strain that would free the doped cell."], "members": [{"member": "H", "note": "In HSE06, r²SCAN, TASK and LAK its effect on the Fermi level is uncertain.", "HSE06": 0.042, "r²SCAN": 0.123, "TASK": 0.087, "LAK": 0.106}, {"member": "F", "HSE06": -0.221, "r²SCAN": -0.14, "TASK": -0.148, "LAK": -0.145}, {"member": "Cl", "note": "Another site or form lies close, and the other methods might prefer it.", "HSE06": -0.272, "r²SCAN": -0.187, "TASK": -0.208, "LAK": -0.182}], "agreement": {"margin": 0.01, "all methods": {"on_each_member's_sign": {"agree": 3, "disagree": 0}, "on_each_pair's_order": {"agree": 3, "disagree": 0}}, "r²SCAN against HSE06": {"on_each_member's_sign": {"agree": 3, "disagree": 0}, "on_each_pair's_order": {"agree": 3, "disagree": 0}, "mean_difference": 0.0823, "mean_absolute_difference_as_percent_of_the_mean_size": 46.2, "mean_absolute_difference_in_changes_between_members_as_percent_of_their_mean_size": 1.3}, "TASK against HSE06": {"on_each_member's_sign": {"agree": 3, "disagree": 0}, "on_each_pair's_order": {"agree": 3, "disagree": 0}, "mean_difference": 0.0607, "mean_absolute_difference_as_percent_of_the_mean_size": 34.0, "mean_absolute_difference_in_changes_between_members_as_percent_of_their_mean_size": 8.9}, "LAK against HSE06": {"on_each_member's_sign": {"agree": 3, "disagree": 0}, "on_each_pair's_order": {"agree": 3, "disagree": 0}, "mean_difference": 0.0767, "mean_absolute_difference_as_percent_of_the_mean_size": 43.0, "mean_absolute_difference_in_changes_between_members_as_percent_of_their_mean_size": 8.3}}}, {"quantity": "the Fermi level's depth into the conduction band, in eV", "methods_and_checks": ["Plane-wave PAW calculations in VASP 6.6.1 (our patched build) of ordered supercells with the undoped lattice, on r²SCAN's structures (with rVV10 in a layered host), with no spin–orbit coupling. Our own script unfolds their bands onto the host's. The rise of the absorption edge, or of the Fermi level over the valence edge, missed our check: for 10 donors in oxides and GaN, HSE06's was always above the measured one, by a median of 0.24 eV, or 82%, and the meta-GGAs' by 0.23 to 0.29 eV. It had the right order in 39 of the 41 pairs of one lab's samples that differ by over 0.05 eV. Between two shapes of cell, for 120 donors and acceptors in r²SCAN, the dopant's effect on the Fermi level differed by a median of 0.006 eV (2% of its depth), and for one in ten by over 0.04 eV (9%). Its effect on the mass differed by under 4% of the mass for nine in ten."], "members": [{"member": "H", "note": "In HSE06, r²SCAN, TASK and LAK its effect on the Fermi level is uncertain.", "HSE06": 0.973, "r²SCAN": 0.927, "TASK": 0.856, "LAK": 0.894}, {"member": "F", "HSE06": 1.146, "r²SCAN": 1.105, "TASK": 1.027, "LAK": 1.063}, {"member": "Cl", "note": "Another site or form lies close, and the other methods might prefer it.", "HSE06": 1.145, "r²SCAN": 1.103, "TASK": 1.023, "LAK": 1.06}], "agreement": {"margin": 0.03, "all methods": {"on_each_member's_sign": {"agree": 3, "disagree": 0}, "on_each_pair's_order": {"agree": 2, "disagree": 0, "too_close_to_tell": 1}}, "r²SCAN against HSE06": {"on_each_member's_sign": {"agree": 3, "disagree": 0}, "on_each_pair's_order": {"agree": 2, "disagree": 0, "too_close_to_tell": 1}, "mean_difference": -0.043, "mean_absolute_difference_as_percent_of_the_mean_size": 4.0, "mean_absolute_difference_in_changes_between_members_as_percent_of_their_mean_size": 2.9}, "TASK against HSE06": {"on_each_member's_sign": {"agree": 3, "disagree": 0}, "on_each_pair's_order": {"agree": 2, "disagree": 0, "too_close_to_tell": 1}, "mean_difference": -0.119, "mean_absolute_difference_as_percent_of_the_mean_size": 11.0, "mean_absolute_difference_in_changes_between_members_as_percent_of_their_mean_size": 2.9}, "LAK against HSE06": {"on_each_member's_sign": {"agree": 3, "disagree": 0}, "on_each_pair's_order": {"agree": 2, "disagree": 0, "too_close_to_tell": 1}, "mean_difference": -0.0823, "mean_absolute_difference_as_percent_of_the_mean_size": 7.6, "mean_absolute_difference_in_changes_between_members_as_percent_of_their_mean_size": 3.5}}}, {"quantity": "the electrons' optical mass, in free electron masses", "methods_and_checks": ["Plane-wave PAW calculations in VASP 6.6.1 (our patched build) of ordered supercells with the undoped lattice, on r²SCAN's structures (with rVV10 in a layered host), with no spin–orbit coupling. Our own script unfolds their bands onto the host's. The masses missed our check against measured plasma energies: for 10 pairs of host and dopant, HSE06's median error was 32%, and the meta-GGAs' 19 to 34%. In HSE06, Mo in In₂O₃ got no mass, and counts as a miss. P in Ge was within 1%, Sn in In₂O₃ about 10% too light, C in GaAs 45% too heavy, and Nb in SrTiO₃ 65% too light. Two labs' masses for Al in ZnO themselves differ by a factor of 1.8. Between two shapes of cell, for 120 donors and acceptors in r²SCAN, the dopant's effect on the Fermi level differed by a median of 0.006 eV (2% of its depth), and for one in ten by over 0.04 eV (9%). Its effect on the mass differed by under 4% of the mass for nine in ten."], "members": [{"member": "H", "note": "In HSE06, r²SCAN, TASK and LAK its effect on the Fermi level is uncertain.", "HSE06": 0.414, "r²SCAN": 0.445, "TASK": 0.468, "LAK": 0.456}, {"member": "F", "HSE06": 0.356, "r²SCAN": 0.379, "TASK": 0.389, "LAK": 0.383}, {"member": "Cl", "note": "Another site or form lies close, and the other methods might prefer it.", "HSE06": 0.358, "r²SCAN": 0.382, "TASK": 0.393, "LAK": 0.386}], "agreement": {"margin": 0.03, "all methods": {"on_each_member's_sign": {"agree": 3, "disagree": 0}, "on_each_pair's_order": {"agree": 2, "disagree": 0, "too_close_to_tell": 1}}, "r²SCAN against HSE06": {"on_each_member's_sign": {"agree": 3, "disagree": 0}, "on_each_pair's_order": {"agree": 2, "disagree": 0, "too_close_to_tell": 1}, "mean_difference": 0.026, "mean_absolute_difference_as_percent_of_the_mean_size": 6.9, "mean_absolute_difference_in_changes_between_members_as_percent_of_their_mean_size": 13.8}, "TASK against HSE06": {"on_each_member's_sign": {"agree": 3, "disagree": 0}, "on_each_pair's_order": {"agree": 2, "disagree": 0, "too_close_to_tell": 1}, "mean_difference": 0.0407, "mean_absolute_difference_as_percent_of_the_mean_size": 10.8, "mean_absolute_difference_in_changes_between_members_as_percent_of_their_mean_size": 36.2}, "LAK against HSE06": {"on_each_member's_sign": {"agree": 3, "disagree": 0}, "on_each_pair's_order": {"agree": 2, "disagree": 0, "too_close_to_tell": 1}, "mean_difference": 0.0323, "mean_absolute_difference_as_percent_of_the_mean_size": 8.6, "mean_absolute_difference_in_changes_between_members_as_percent_of_their_mean_size": 25.9}}}, {"quantity": "the electrons' optical mass over that of the undoped host's rigid bands with as many, less one, in %", "methods_and_checks": ["Plane-wave PAW calculations in VASP 6.6.1 (our patched build) of ordered supercells with the undoped lattice, on r²SCAN's structures (with rVV10 in a layered host), with no spin–orbit coupling. Our own script unfolds their bands onto the host's. Between two shapes of cell, for 120 donors and acceptors in r²SCAN, the dopant's effect on the Fermi level differed by a median of 0.006 eV (2% of its depth), and for one in ten by over 0.04 eV (9%). Its effect on the mass differed by under 4% of the mass for nine in ten."], "members": [{"member": "H", "note": "In HSE06, r²SCAN, TASK and LAK its effect on the Fermi level is uncertain.", "HSE06": 15.0, "r²SCAN": 18.0, "TASK": 21.0, "LAK": 20.0}, {"member": "F", "HSE06": -1.0, "r²SCAN": 0.0, "TASK": 0.0, "LAK": 1.0}, {"member": "Cl", "note": "Another site or form lies close, and the other methods might prefer it.", "HSE06": -1.0, "r²SCAN": 1.0, "TASK": 1.0, "LAK": 1.0}], "agreement": {"margin": 8.0, "all methods": {"on_each_member's_sign": {"agree": 1, "disagree": 0, "too_close_to_tell": 2}, "on_each_pair's_order": {"agree": 2, "disagree": 0, "too_close_to_tell": 1}}, "r²SCAN against HSE06": {"on_each_member's_sign": {"agree": 1, "disagree": 0, "too_close_to_tell": 2}, "on_each_pair's_order": {"agree": 2, "disagree": 0, "too_close_to_tell": 1}, "mean_difference": 2.0, "mean_absolute_difference_as_percent_of_the_mean_size": null, "mean_absolute_difference_in_changes_between_members_as_percent_of_their_mean_size": 12.5}, "TASK against HSE06": {"on_each_member's_sign": {"agree": 1, "disagree": 0, "too_close_to_tell": 2}, "on_each_pair's_order": {"agree": 2, "disagree": 0, "too_close_to_tell": 1}, "mean_difference": 3.0, "mean_absolute_difference_as_percent_of_the_mean_size": null, "mean_absolute_difference_in_changes_between_members_as_percent_of_their_mean_size": 31.3}, "LAK against HSE06": {"on_each_member's_sign": {"agree": 1, "disagree": 0, "too_close_to_tell": 2}, "on_each_pair's_order": {"agree": 2, "disagree": 0, "too_close_to_tell": 1}, "mean_difference": 3.0, "mean_absolute_difference_as_percent_of_the_mean_size": null, "mean_absolute_difference_in_changes_between_members_as_percent_of_their_mean_size": 18.8}}}, {"quantity": "the rise of the vertical absorption edge with electrons, at the undoped lattice, in eV", "methods_and_checks": ["Plane-wave PAW calculations in VASP 6.6.1 (our patched build) of ordered supercells with the undoped lattice, on r²SCAN's structures (with rVV10 in a layered host), with no spin–orbit coupling. Our own script unfolds their bands onto the host's. None of these functionals has the carriers' dynamical screening, which narrows a real doped crystal's gap, and only the hybrid has part of their exchange. The rise of the absorption edge, or of the Fermi level over the valence edge, missed our check: for 10 donors in oxides and GaN, HSE06's was always above the measured one, by a median of 0.24 eV, or 82%, and the meta-GGAs' by 0.23 to 0.29 eV. It had the right order in 39 of the 41 pairs of one lab's samples that differ by over 0.05 eV."], "members": [{"member": "H", "note": "In HSE06, r²SCAN, TASK and LAK its effect on the Fermi level is uncertain.", "HSE06": 1.25, "r²SCAN": 1.284, "TASK": 1.179, "LAK": 1.235}, {"member": "F", "HSE06": 1.178, "r²SCAN": 1.216, "TASK": 1.132, "LAK": 1.169}, {"member": "Cl", "note": "Another site or form lies close, and the other methods might prefer it.", "HSE06": 1.224, "r²SCAN": 1.266, "TASK": 1.166, "LAK": 1.229}], "agreement": {"margin": 0.03, "all methods": {"on_each_member's_sign": {"agree": 3, "disagree": 0}, "on_each_pair's_order": {"agree": 2, "disagree": 0, "too_close_to_tell": 1}}, "r²SCAN against HSE06": {"on_each_member's_sign": {"agree": 3, "disagree": 0}, "on_each_pair's_order": {"agree": 2, "disagree": 0, "too_close_to_tell": 1}, "mean_difference": 0.038, "mean_absolute_difference_as_percent_of_the_mean_size": 3.1, "mean_absolute_difference_in_changes_between_members_as_percent_of_their_mean_size": 11.1}, "TASK against HSE06": {"on_each_member's_sign": {"agree": 3, "disagree": 0}, "on_each_pair's_order": {"agree": 2, "disagree": 0, "too_close_to_tell": 1}, "mean_difference": -0.0583, "mean_absolute_difference_as_percent_of_the_mean_size": 4.8, "mean_absolute_difference_in_changes_between_members_as_percent_of_their_mean_size": 34.7}, "LAK against HSE06": {"on_each_member's_sign": {"agree": 3, "disagree": 0}, "on_each_pair's_order": {"agree": 2, "disagree": 0, "too_close_to_tell": 1}, "mean_difference": -0.00633, "mean_absolute_difference_as_percent_of_the_mean_size": 0.8, "mean_absolute_difference_in_changes_between_members_as_percent_of_their_mean_size": 27.8}}}, {"quantity": "the lattice's mean linear strain over the dopants' density, in Å³", "methods_and_checks": ["r²SCAN in VASP 6.6.1 (our patched build): the stress of an ordered supercell, relaxed at the undoped lattice, over the host's stiffness. Against measured lattices, for 17 dopants in Si, Ge, diamond, GaAs, GaSb and two oxides, the median error in the strain over the dopants' density was 0.25 Å³, or 9%, with every sign right, which passed our check. In those oxides, Nb's in SrTiO₃ was 1% too large, and Sn's in In₂O₃ 37% too small. It has no layered host."], "members": [{"member": "H", "note": "In HSE06, r²SCAN, TASK and LAK its effect on the Fermi level is uncertain.", "r²SCAN": 2.29}, {"member": "F", "r²SCAN": 2.86}, {"member": "Cl", "note": "Another site or form lies close, and the other methods might prefer it.", "r²SCAN": 6.35}]}, {"quantity": "the scattering potential for electrons, in eV Å³", "methods_and_checks": ["Plane-wave PAW calculations in VASP 6.6.1 (our patched build) of ordered supercells with the undoped lattice, on r²SCAN's structures (with rVV10 in a layered host), with no spin–orbit coupling. Our own script unfolds their bands onto the host's. The array folds host states near the conduction edge onto each other, and the dopant's self-consistent potential mixes them. The scattering potential is the root-mean-square matrix element between those that first become nearly level, about 1.28 eV from the edge and 0.66 Å⁻¹ apart, times the cell's volume. Where a second band is nearly level at the same wavevector, the mean includes the element with it too, which may be zero by symmetry. In the Born approximation the rate of scattering between them goes as its square. It isn't a mobility, and says nothing of scattering between other states. It's left out where the dopant mixes them strongly with further levels. It hasn't been checked against measurements."], "members": [{"member": "H", "note": "In HSE06, r²SCAN, TASK and LAK its effect on the Fermi level is uncertain.", "HSE06": 200.0, "r²SCAN": 190.0, "TASK": 200.0, "LAK": 190.0}, {"member": "F", "HSE06": 55.0, "r²SCAN": 51.0, "TASK": 55.0, "LAK": 59.0}, {"member": "Cl", "note": "Another site or form lies close, and the other methods might prefer it.", "HSE06": 51.0, "r²SCAN": 46.0, "TASK": 59.0, "LAK": 45.0}], "agreement": {"margin": 10.0, "all methods": {"on_each_member's_sign": {"agree": 3, "disagree": 0}, "on_each_pair's_order": {"agree": 2, "disagree": 0, "too_close_to_tell": 1}}, "r²SCAN against HSE06": {"on_each_member's_sign": {"agree": 3, "disagree": 0}, "on_each_pair's_order": {"agree": 2, "disagree": 0, "too_close_to_tell": 1}, "mean_difference": -6.33, "mean_absolute_difference_as_percent_of_the_mean_size": 6.2, "mean_absolute_difference_in_changes_between_members_as_percent_of_their_mean_size": 4.0}, "TASK against HSE06": {"on_each_member's_sign": {"agree": 3, "disagree": 0}, "on_each_pair's_order": {"agree": 2, "disagree": 0, "too_close_to_tell": 1}, "mean_difference": 2.67, "mean_absolute_difference_as_percent_of_the_mean_size": 2.6, "mean_absolute_difference_in_changes_between_members_as_percent_of_their_mean_size": 5.4}, "LAK against HSE06": {"on_each_member's_sign": {"agree": 3, "disagree": 0}, "on_each_pair's_order": {"agree": 2, "disagree": 0, "too_close_to_tell": 1}, "mean_difference": -4.0, "mean_absolute_difference_as_percent_of_the_mean_size": 6.5, "mean_absolute_difference_in_changes_between_members_as_percent_of_their_mean_size": 9.4}}}]}